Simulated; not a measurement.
{"formula": "Ba2BiV3O11", "space_group": "P2_1/c", "property": "Bader charges", "method": {"name": "r²SCAN, with Bader's analysis of the density", "program": "our DFT code", "known_error": "In our tests on over 100 crystals, our DFT code's and VASP's mean charges of an element differed by 0.01 e in the median, and by about 0.3 e at most, in perchlorates, where our DFT code's match a calculation with all the electrons."}, "notes": ["Sites are numbered by element in the order of the structure's list, and are given only where an element's atoms differ by 0.05 e or more.", "A Bader charge is not an oxidation state: in a salt it's usually smaller, and in an alloy it also counts how the atoms share the space.", "Our own script averages the atoms' charges, and gives any maximum of the density on a bond between two like atoms of a non-metal or metalloid to those atoms.", "The values leave out spin–orbit coupling.", "The remaining notes are on the crystal's structure and ground state.", "With spin–orbit coupling a gap in r²SCAN is usually too narrow, so it needn't be nearer the real one than the gap without."], "caution": "The crystal's structure or ground state is in some doubt; see the notes after the results.", "values": {"mean_charges_e": {"Ba": 1.69, "Bi": 2.09, "V": 2.23, "O": -1.11}, "charges_of_unlike_sites_e": {"O1": -1.06, "O2": -1.06, "O3": -1.06, "O4": -1.05, "O5": -1.19, "O6": -1.06, "O7": -1.12, "O8": -1.12, "O9": -1.07, "O10": -1.19, "O11": -1.18}, "mean_basin_volumes_Å3": {"Ba": 24.1, "Bi": 17.4, "V": 7.6, "O": 15.9}}, "structure": {"cell": {"a": 12.347, "b": 7.745, "c": 11.315, "beta": 103.21}, "sites": [["Ba", "4e", 0.0544, 0.2491, 0.39], ["Ba", "4e", 0.2692, 0.729, 0.9432], ["Bi", "4e", 0.4975, 0.5014, 0.7311], ["V", "4e", 0.1818, 0.0197, 0.1749], ["V", "4e", 0.1863, 0.0195, 0.6699], ["V", "4e", 0.4018, 0.2454, 0.4759], ["O", "4e", 0.1058, 0.556, 0.7683], ["O", "4e", 0.1117, 0.5607, 0.0396], ["O", "4e", 0.1242, 0.555, 0.5366], ["O", "4e", 0.1312, 0.5577, 0.2802], ["O", "4e", 0.1671, 0.2498, 0.6679], ["O", "4e", 0.2824, 0.1375, 0.4465], ["O", "4e", 0.3134, 0.5596, 0.723], ["O", "4e", 0.3193, 0.5535, 0.187], ["O", "4e", 0.378, 0.0422, 0.9743], ["O", "4e", 0.481, 0.2037, 0.3667], ["O", "4e", 0.4861, 0.1957, 0.6205]], "relaxed_in": "r²SCAN", "starting_structure": "a calculated one from the Materials Project"}, "ground_state": {"method": "r²SCAN", "program": "our DFT code", "energy_above_hull_meV_per_atom": 0, "magnetic_order": "none"}, "notes_on_the_results": {"notes": ["The remaining notes are on the crystal's structure and ground state.", "Another structure of this formula, a measured one (COD 2002620) in space group P2_1/c too but with its atoms arranged differently, lies 14 meV per atom above the crystal.", "The ground state's band edges weren't searched for again with spin–orbit coupling, so its gap with that may be too wide.", "Without spin–orbit coupling, a wide gap in r²SCAN of an oxide of Bi is typically within about 10% of the measured edge of absorption."]}, "run_times": {"this_property": ["Our DFT code, r²SCAN single point with Bader charges (68 atoms, 36 k-points): 69 s on 16 vCPUs (AMD EPYC)."]}}